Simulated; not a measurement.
{"material": "amorphous In₀.₆Hf₀.₄O₁.₇ on GaN", "family": "amorphous insulators on GaN and silicon carbide", "design": {"channel": "GaN", "host": "In", "guest": "Hf", "share": 0.4, "nitrogen": 0}, "what": "one cell of amorphous In₀.₆Hf₀.₄O₁.₇", "formula": "Hf16In24O68", "method": "Quenched from the melt with the learned potential PET-MAD, which also gave the vibrations, and relaxed with its cell in r²SCAN (our DFT code). The gap with vibrations is from one snapshot, so its difference from the gap at rest is noisy. A gap is at Γ. It passes over one filled level for every 20 anions, and up to as many empty ones that are spread over fewer than ten atoms. The optical permittivity is from r²SCAN in VASP.", "check_against_measurements": {"summary": "Barriers for holes were compared with 18 photoemission values from three groups, mostly of simple oxides on GaN. A change of insulator within one group's values was 0.63 eV off, against 1.03 eV for predicting no change, but among the metal oxides alone it was hardly better than predicting no change. Barriers for electrons failed the same check (1.6 eV off, no better than no change), and oxynitrides, the interface's own dipole and the other properties are unchecked.", "properties": {"barrier for holes": {"bar": "missed, with an error in a change of 0.63 eV, where 0.5 was allowed and predicting no change gives 1.03", "least_change_taken_as_resolved": "0.65 eV"}}, "failed": {"barrier for electrons": "an error in a change of 1.63 eV, against a bar of 0.50 and 1.60 for predicting no change"}}, "known_limit": "Against 12 measured cases on GaN and SiC, ten of this method's conduction edges were within about 0.8 eV, as often high as low. MgO's was about 3 eV too low, and that of an oxide of Al and Ti 1.5 eV too high. So a change in the barrier for electrons between insulators was no better than predicting none.", "caveats": ["By our own rule, a cell is partly crystallised if its cations' strongest Bragg peak is over half a perfect crystal's. Glassy ones have 0.15 to 0.4 of it, and some lie between.", "The hybrid's gaps of these glasses can miss those of real films by about 2 eV either way. Silica's is 9.9 eV against a measured 8.9 (Afanas'ev and Stesmans, 2000), and MgO's barriers on GaN are 2.3 eV for holes and 0.1 for electrons, against a measured 1.2 and 2.8 (Supardan and colleagues, 2019)."], "quench_ps": 14.1, "partly_crystallised": false, "density_g_cm3": 7.579, "optical_permittivity_zz": 4.156, "gap_ev": {"r2scan": 2.312, "hse06": 3.302, "dielectric_dependent_pbe0": 3.952, "dielectric_dependent_pbe0_with_vibrations": 3.672}, "cations": {"Hf": {"anions_around": 6.562, "median_bond_angstrom": 2.12}, "In": {"anions_around": 5.208, "median_bond_angstrom": 2.138}}, "largest_force_left_ev_angstrom": 0.055, "structure_from_learned_potential": {"lattice_angstrom": [[11.343, 0.0, 0.0], [0.0, 11.343, 0.0], [0.0, 0.0, 11.343]], "sites_fractional": [["In", 0.0289, 0.2115, 0.6051], ["Hf", 0.7464, 0.1852, 0.8224], ["In", 0.9232, 0.714, 0.982], ["O", 0.259, 0.8157, 0.9855], ["Hf", 0.933, 0.4698, 0.7804], ["O", 0.8501, 0.6001, 0.1332], ["Hf", 0.4472, 0.3312, 0.2275], ["In", 0.6684, 0.9075, 0.7625], ["O", 0.4596, 0.2593, 0.6135], ["O", 0.9773, 0.3928, 0.6202], ["O", 0.6621, 0.7412, 0.6611], ["In", 0.232, 0.0867, 0.3875], ["O", 0.5239, 0.5513, 0.7326], ["O", 0.6249, 0.515, 0.5022], ["O", 0.1965, 0.2704, 0.6541], ["O", 0.3856, 0.3725, 0.8591], ["In", 0.5841, 0.39, 0.6527], ["O", 0.4142, 0.4425, 0.3761], ["Hf", 0.2644, 0.6941, 0.1094], ["In", 0.8333, 0.7646, 0.5546], ["Hf", 0.3251, 0.7865, 0.3823], ["Hf", 0.6866, 0.6205, 0.7948], ["O", 0.0332, 0.3556, 0.1644], ["O", 0.7391, 0.7969, 0.4016], ["In", 0.9651, 0.0821, 0.2885], ["O", 0.8824, 0.2948, 0.8524], ["O", 0.0957, 0.6615, 0.0038], ["Hf", 0.1365, 0.4647, 0.0443], ["In", 0.2384, 0.5073, 0.337], ["O", 0.2251, 0.8738, 0.7752], ["O", 0.4172, 0.9318, 0.3093], ["O", 0.6377, 0.6666, 0.2163], ["O", 0.6175, 0.5568, 0.944], ["O", 0.7002, 0.2835, 0.5371], ["O", 0.4816, 0.9081, 0.7283], ["In", 0.4574, 0.7236, 0.6537], ["O", 0.9318, 0.8976, 0.2831], ["In", 0.5011, 0.2498, 0.9503], ["O", 0.7585, 0.4691, 0.713], ["In", 0.5769, 0.7816, 0.0625], ["In", 0.5865, 0.8933, 0.3839], ["O", 0.8082, 0.9312, 0.6307], ["O", 0.8189, 0.8311, 0.0751], ["O", 0.0883, 0.5832, 0.7379], ["O", 0.6184, 0.3036, 0.8152], ["In", 0.2063, 0.2215, 0.1382], ["In", 0.2558, 0.2519, 0.819], ["O", 0.0589, 0.1459, 0.4375], ["O", 0.6587, 0.1439, 0.9813], ["O", 0.8024, 0.1274, 0.3753], ["O", 0.4872, 0.9396, 0.0168], ["In", 0.7258, 0.2737, 0.2824], ["O", 0.8554, 0.6197, 0.8434], ["O", 0.4988, 0.7338, 0.4444], ["O", 0.2754, 0.3894, 0.1755], ["O", 0.6459, 0.9242, 0.1959], ["O", 0.6036, 0.43, 0.267], ["O", 0.4372, 0.6682, 0.0468], ["O", 0.656, 0.779, 0.8935], ["O", 0.3881, 0.1817, 0.0984], ["O", 0.5637, 0.192, 0.2512], ["Hf", 0.061, 0.7995, 0.3576], ["O", 0.5033, 0.3974, 0.067], ["O", 0.1425, 0.0807, 0.221], ["Hf", 0.5396, 0.573, 0.3617], ["In", 0.7649, 0.0089, 0.0585], ["In", 0.3174, 0.3233, 0.5213], ["O", 0.244, 0.486, 0.5358], ["O", 0.1314, 0.5673, 0.1926], ["O", 0.1987, 0.8002, 0.2361], ["O", 0.0588, 0.4699, 0.4003], ["O", 0.6393, 0.0919, 0.7084], ["O", 0.1747, 0.6708, 0.4245], ["Hf", 0.7399, 0.1124, 0.5433], ["In", 0.6747, 0.4983, 0.1056], ["In", 0.9471, 0.9588, 0.759], ["In", 0.1857, 0.9194, 0.6066], ["O", 0.3156, 0.0577, 0.5576], ["O", 0.3856, 0.1144, 0.8222], ["O", 0.2701, 0.5494, 0.9762], ["O", 0.154, 0.28, 0.9704], ["O", 0.3249, 0.2366, 0.3546], ["O", 0.0085, 0.8126, 0.8456], ["O", 0.9365, 0.6697, 0.3258], ["O", 0.9003, 0.5972, 0.5666], ["O", 0.3179, 0.7906, 0.5612], ["Hf", 0.4619, 0.0811, 0.6451], ["Hf", 0.1747, 0.7179, 0.8459], ["Hf", 0.4348, 0.5406, 0.9058], ["In", 0.365, 0.9292, 0.8813], ["O", 0.0218, 0.8006, 0.5396], ["O", 0.3673, 0.6441, 0.2738], ["O", 0.3503, 0.6691, 0.8013], ["O", 0.8353, 0.408, 0.3497], ["O", 0.8932, 0.1242, 0.1206], ["O", 0.8591, 0.1554, 0.6683], ["Hf", 0.9581, 0.495, 0.2592], ["Hf", 0.0859, 0.5697, 0.5536], ["O", 0.1864, 0.9151, 0.4211], ["O", 0.0806, 0.0506, 0.6878], ["Hf", 0.8057, 0.7565, 0.2393], ["In", 0.4869, 0.04, 0.171], ["In", 0.9234, 0.2873, 0.0303], ["In", 0.8068, 0.4435, 0.5256], ["O", 0.9929, 0.4571, 0.9475], ["O", 0.7787, 0.3503, 0.1202], ["O", 0.8067, 0.0084, 0.8705], ["O", 0.5807, 0.0272, 0.5067]]}, "structure_after_r2scan": {"lattice_angstrom": [[11.552, 0.028, 0.117], [0.028, 11.257, 0.102], [0.117, 0.102, 11.289]], "sites_fractional": [["In", 0.0287, 0.2127, 0.6049], ["Hf", 0.7462, 0.1861, 0.8214], ["In", 0.9249, 0.7104, 0.9792], ["O", 0.2556, 0.8129, 0.9852], ["Hf", 0.9315, 0.471, 0.7794], ["O", 0.8491, 0.5986, 0.1338], ["Hf", 0.4452, 0.3307, 0.2289], ["In", 0.6674, 0.9082, 0.762], ["O", 0.4584, 0.2608, 0.6144], ["O", 0.9756, 0.3904, 0.6233], ["O", 0.6669, 0.7438, 0.661], ["In", 0.2275, 0.0903, 0.3881], ["O", 0.5261, 0.5553, 0.7353], ["O", 0.6224, 0.5134, 0.5018], ["O", 0.1965, 0.2634, 0.6551], ["O", 0.3894, 0.373, 0.8557], ["In", 0.5819, 0.3909, 0.6523], ["O", 0.4128, 0.4423, 0.3791], ["Hf", 0.2677, 0.692, 0.1119], ["In", 0.8321, 0.7637, 0.5523], ["Hf", 0.3242, 0.7875, 0.3826], ["Hf", 0.687, 0.6196, 0.7948], ["O", 0.0291, 0.3595, 0.1645], ["O", 0.7383, 0.7965, 0.4004], ["In", 0.9667, 0.0874, 0.2862], ["O", 0.877, 0.2966, 0.8547], ["O", 0.0946, 0.656, 0.9996], ["Hf", 0.1348, 0.4659, 0.0425], ["In", 0.2356, 0.5049, 0.3384], ["O", 0.2275, 0.8773, 0.7783], ["O", 0.422, 0.9296, 0.3098], ["O", 0.639, 0.6687, 0.2165], ["O", 0.6167, 0.5568, 0.9461], ["O", 0.699, 0.2815, 0.5344], ["O", 0.4819, 0.9058, 0.7287], ["In", 0.4563, 0.7246, 0.6537], ["O", 0.933, 0.902, 0.2851], ["In", 0.5018, 0.249, 0.9507], ["O", 0.7568, 0.4675, 0.7146], ["In", 0.5755, 0.7801, 0.0642], ["In", 0.5862, 0.891, 0.3852], ["O", 0.8109, 0.9332, 0.6255], ["O", 0.8289, 0.8338, 0.0741], ["O", 0.0867, 0.585, 0.7364], ["O", 0.6174, 0.3023, 0.8139], ["In", 0.2115, 0.2201, 0.1348], ["In", 0.2621, 0.254, 0.8176], ["O", 0.0579, 0.1535, 0.4339], ["O", 0.6573, 0.1398, 0.982], ["O", 0.8048, 0.1289, 0.3737], ["O", 0.4816, 0.9357, 0.0217], ["In", 0.7196, 0.2767, 0.2907], ["O", 0.8523, 0.6203, 0.8431], ["O", 0.4967, 0.7326, 0.449], ["O", 0.2729, 0.3877, 0.1799], ["O", 0.6504, 0.9243, 0.1937], ["O", 0.5985, 0.4309, 0.2654], ["O", 0.4368, 0.6683, 0.0471], ["O", 0.6569, 0.7796, 0.8957], ["O", 0.3909, 0.1816, 0.101], ["O", 0.5619, 0.1926, 0.2537], ["Hf", 0.0631, 0.8017, 0.3526], ["O", 0.4982, 0.3989, 0.0653], ["O", 0.1436, 0.0808, 0.2208], ["Hf", 0.537, 0.5725, 0.3631], ["In", 0.7705, 0.0103, 0.0584], ["In", 0.3171, 0.3242, 0.5238], ["O", 0.2348, 0.4842, 0.5333], ["O", 0.134, 0.5688, 0.1926], ["O", 0.2035, 0.8044, 0.2352], ["O", 0.0525, 0.4744, 0.4036], ["O", 0.6388, 0.0919, 0.7086], ["O", 0.1759, 0.672, 0.4198], ["Hf", 0.7431, 0.1084, 0.5431], ["In", 0.6776, 0.4993, 0.1067], ["In", 0.9438, 0.9563, 0.7557], ["In", 0.1937, 0.9233, 0.6094], ["O", 0.3219, 0.056, 0.5553], ["O", 0.3878, 0.1128, 0.8222], ["O", 0.2728, 0.5482, 0.9805], ["O", 0.1618, 0.2851, 0.9698], ["O", 0.3267, 0.2358, 0.3577], ["O", 0.011, 0.8114, 0.8421], ["O", 0.9388, 0.6739, 0.3205], ["O", 0.897, 0.5936, 0.5707], ["O", 0.3137, 0.7853, 0.5625], ["Hf", 0.4642, 0.081, 0.6434], ["Hf", 0.1762, 0.7172, 0.8446], ["Hf", 0.4359, 0.5388, 0.9096], ["In", 0.3657, 0.9271, 0.8842], ["O", 0.0201, 0.7826, 0.5341], ["O", 0.3695, 0.6457, 0.2762], ["O", 0.3492, 0.6677, 0.802], ["O", 0.8302, 0.4133, 0.3491], ["O", 0.8999, 0.1225, 0.1154], ["O", 0.8574, 0.1577, 0.6669], ["Hf", 0.9583, 0.4971, 0.263], ["Hf", 0.0803, 0.5796, 0.5523], ["O", 0.1837, 0.9162, 0.4235], ["O", 0.075, 0.0458, 0.6782], ["Hf", 0.8076, 0.7596, 0.238], ["In", 0.4936, 0.0406, 0.1705], ["In", 0.9195, 0.2916, 0.033], ["In", 0.8073, 0.4397, 0.5287], ["O", 0.9938, 0.455, 0.9448], ["O", 0.7715, 0.3444, 0.1215], ["O", 0.8057, 0.0079, 0.868], ["O", 0.585, 0.0258, 0.5075]]}, "run_times": ["r²SCAN and HSE06 on the channel's crystal in our DFT code (4 atoms): 11 s on 16 vCPUs (Intel Xeon).", "melt, quench and vibrations of the glass with PET-MAD, 6 runs (108 atoms): 2,536 to 2,999 s each on 4 vCPUs (AMD EPYC).", "r²SCAN relaxation of the glass in our DFT code, 6 runs (108 atoms): 179 to 828 s each on 16 vCPUs (AMD EPYC, Intel Xeon).", "levels of the glass in our DFT code, once with HSE06 and twice with dielectric-dependent PBE0, 6 runs (108 atoms): 444 to 986 s each on 16 vCPUs (AMD EPYC, Intel Xeon).", "melt and quench of the insulator on the channel with PET-MAD, 10 runs (293 atoms): 1,024 to 2,036 s each on 16 vCPUs (AMD EPYC, Intel Xeon).", "r²SCAN relaxation of the stack in our DFT code, 10 runs (383 atoms): 410 to 1,141 s each on 16 vCPUs (AMD EPYC, Intel Xeon)."]}